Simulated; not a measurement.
{"formula": "NiSO4", "space_group": "Pmn2_1", "property": "orbital make-up of the electronic states", "method": {"name": "r²SCAN+U (U = 2.4 eV on Ni), with Löwdin's projections of the states", "program": "our DFT code", "known_error": "In our tests on eleven compounds of Cr to Ni, VASP's U, which acts on other orbitals than our DFT code's, gave the d states 1 to 9 points more of the valence edge, in one made the lowest empty state another band's, and moved the d states' centre up by up to 0.4 eV and the anion's p down by up to 0.6 in the five where those were compared, while another choice of orbitals often changes a share by 10 to 60% of itself."}, "notes": ["Our DFT code projects the states on free atoms' orbitals, made orthogonal by Löwdin's method, and our own script averages over energy, so counts and shares are approximate.", "A shell's centre is the mean energy of the middle 80% of its filled states, over all its element's atoms, and its marks are the means around their 10% and 90% points. Its count includes its share of the bonds, so a formally empty shell has one too.", "What a shell has below the lowest energy that is counted, as in the 2s bands of N, O and F, is left out, so its count can be short.", "Energies are from the valence-band top, and states are counted down to −12 eV. A shell may have gaps between its marks, so its centre is a mean and needn't be a level. Weight in a distant band can pull a mark far out, and the centre too.", "The U lowers the filled states of the shell that it acts on and raises the empty ones, so these figures depend on its size.", "The shares of the highest filled and the lowest empty state are means over any states that are degenerate with them. Those within 0.3 eV can differ, since a flatter band nearby can outweigh that state.", "The rest of the states lies in shells that aren't named, such as most elements' outer s, or in no orbital, as between the atoms. Most metals' empty p shells aren't projected on, so their neighbours' counts and shares take in part of that weight.", "The remaining notes are on the crystal's structure and ground state.", "In our tests on oxides of divalent Mn or Ni, the gap in r²SCAN with a U was mostly too narrow, by up to 1.8 eV.", "r²SCAN+U can choose the wrong magnetic order, or give one to a crystal that really has none."], "structure": {"cell": {"a": 5.761, "b": 4.707, "c": 4.63}, "sites": [["Ni", "2a", 0, 0.0564, 0], ["S", "2a", 0, 0.6605, 0.4206], ["O", "2a", 0, 0.3658, 0.3295], ["O", "2a", 0, 0.6925, 0.734], ["O", "4b", 0.204, 0.8164, 0.2895]], "relaxed_in": "r²SCAN+U (U = 2.4 eV on Ni)", "starting_structure": "a calculated one from the Open Quantum Materials Database"}, "values": {"filled_shells": {"Ni 3d": {"electrons_per_atom": 8.2, "centre_eV": -2.53, "lower_mark_eV": -5.0, "upper_mark_eV": -0.9}, "S 3p": {"electrons_per_atom": 1.2, "centre_eV": -6.44, "lower_mark_eV": -7.4, "upper_mark_eV": -3.0}, "O 2p": {"electrons_per_atom": 4.9, "centre_eV": -3.25, "lower_mark_eV": -7.4, "upper_mark_eV": -0.4}}, "shares_within_0.3_eV_of_the_valence_band_top_percent": {"O 2p": 82, "Ni 3d": 17, "the rest": 1}, "shares_within_0.3_eV_of_the_conduction_band_bottom_percent": {"Ni 3d": 87, "O 2p": 8, "S 3p": 1, "the rest": 4}, "shares_of_the_highest_filled_state_percent": {"O 2p": 81, "Ni 3d": 18, "the rest": 1}, "shares_of_the_lowest_empty_state_percent": {"Ni 3d": 87, "O 2p": 6, "S 3p": 2, "the rest": 5}}, "ground_state": {"method": "r²SCAN+U", "program": "our DFT code", "energy_above_hull_meV_per_atom": 49, "magnetic_order": "antiferromagnetic"}, "notes_on_the_results": {"notes": ["The remaining notes are on the crystal's structure and ground state.", "The crystal lies 49 meV per atom above another structure of this formula, a measured one (COD 2310561) in space group Cmcm."]}, "run_times": {"this_property": ["Our DFT code, r²SCAN+U single point with density of states (24 atoms, 90 k-points, 720-point k-mesh for the density of states, spin-polarised): 71 s on 16 vCPUs (AMD EPYC)."]}}